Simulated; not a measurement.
{"capacitor": "A film of polar (Pca2₁) Hf₀.₅Zr₀.₅O₂ (001), 8 cation planes thick, at the polar bulk's lattice, between Si-ended MoSi₂(001) electrodes", "model": "It's a periodic stack at 0 K, which starts as one domain with abrupt, coherent interfaces, though the search may move their outermost anions. One slab of the electrode joins the film's top to the next image's bottom, which shorts the capacitor. The cell's area is 52.8 Å², each plane has 4 of the film's cations, and the electrodes are strained onto it. The alloy is one ordered arrangement, with the same composition in every layer, so its gap can differ from a random alloy's. Unless a change is named, the film starts stoichiometric, with each face ending in half of a plane of O, one for each outermost cation. Polarisation is counted from the cubic fluorite's, with every O kept between its two planes of cations.", "method": "Plane-wave PAW DFT in VASP 6.6.1 at 520 eV, with 4 irreducible k-points, Gaussian smearing of 0.15 eV and no spin. For each face the learned potential PET-MAD proposed structures, from a basin-hopping search of the registry and the outermost atoms' places, at one orientation of the electrode. Where it found several low ones, they were ranked by three DFT steps each, in a film of 6 cation planes whose middle was held as in the bulk. The whole stack's atoms and its third cell vector were then relaxed in r²SCAN+rVV10, with PET-MAD proposing the steps. Every other method is a single point on that structure. A barrier is the distance from the Fermi level to the film's band edge, extrapolated to its outermost cations along the straight line of the electrostatic potential at its middle's atoms, whose slope is the field. In a polar (001) fluorite that line is fitted with a tail from each face, which falls to 31% a plane, so its field is the one that the middle would have without the faces' distortions. r²SCAN+rVV10's edges are those of a crystal that repeats the film's middle, on a Γ-centred mesh and without spin–orbit coupling. Each other method's edges are those, moved by its difference from r²SCAN+rVV10 in the bulk. r²SCAN+rVV10, PBEsol, LDA and RPBE, whose gaps are too small, are each self-consistent in the whole stack, as is TASK, whose gap is wider. The values with HSE06's edges keep r²SCAN+rVV10's potential and Fermi level in the stack. The polarisation is the Berry phase of the crystal that repeats the middle, and the displacement field adds the electrons' response to the film's field, by PBEsol's optical permittivity. A layer's offset is null where it lacks a fifth or more of the bulk's anions. A contact is a pair within 1.2 times the sum of its covalent radii, and isn't a bond where anions lie between two metals.", "known_errors": "These ideal interfaces miss our marks against measured ones, which are rough, oxidised and full of defects. Our 52 barriers with HSE06's edges are a mean of 0.6 eV (28%) off, counting three that we couldn't calculate as wholly wrong, and their changes between electrodes 0.47 eV (94%), with 71% of signs right. In GaN the Fermi level always came out too near the valence band, by up to 1.2 eV. In our own tests, HSE06 in the whole stack differed from its edges alone by a mean of 0.15 eV, and by up to 0.7 (25%). An electrode twice as thick moved two stacks' barriers by up to 0.07 eV (3%), and Quantum ESPRESSO matched VASP's PBEsol barriers to a mean of 0.01 eV (under 1%). The barriers' changes on switching also miss our mark. Eight are a mean of 0.7 eV (130%) from measured ones, which is worse than guessing no change. SrRuO₃'s screening length on BaTiO₃ is 2.1 and 3.4 times two measured ones. An electrode twice as thick moved two stacks' changes by 0.05 eV (14 and 10%). Faces of nearly the same energy can have very different barriers, and the search can miss a lower one. Between HfO₂, Hf₀.₅Zr₀.₅O₂ and ZrO₂ on one electrode, beyond the usual shift between those films, 30% of the barriers differed by over 0.25 eV (14% of their mean), and the worst by 2.5 eV, which can reverse the change on switching. So such a difference may come from the face that was found, and not from the film or electrode.", "numerical_checks": "The relaxation took 5 DFT points, and left a largest force of 0.028 eV/Å. With the faces' tails fitted, r²SCAN+rVV10's voltage across the film, as the top's barrier less the bottom's, is 0.96 V, where a plain line gives 0.68. A single point with spin kept some moments, but changed the energy by under 0.005 eV a cell, which is too little to tell whether the stack is magnetic. A finer k-mesh moves PBEsol's barriers by up to 0.007 eV (0.2% of its gap), and the voltage across the film from 0.921 to 0.924 V (by 0%).", "the_film's_bulk": {"lattice": "stress-free", "atoms_in_its_cell": 12, "that_cell's_r²SCAN+rVV10_edges_A": [5.245, 5.035, 5.057], "angles_deg": [90.0, 90.0, 90.0], "gaps_eV": {"r²SCAN+rVV10": 4.59, "PBEsol": 4.03, "LDA": 3.97, "RPBE": 4.14, "TASK": 5.33, "HSE06": 5.75}, "the_polar_phase's_r²SCAN+rVV10_polarisation_across_the_film_uC_per_cm2": 54.7, "its_PBEsol_optical_permittivity": 5.22}, "the_electrodes": {"crystal": "tetragonal MoSi₂", "face": "Si-ended MoSi₂(001)", "r²SCAN+rVV10_bulk_a_b_c_A": [3.198, 3.198, 7.811], "principal_strains_to_fit_the_film_percent": [3.7, -0.4], "atomic_planes": 9, "atoms_in_its_first_plane": {"Si": 5}}, "on_switching": {"about": "The downward state is the upward one inverted. Each polarity has its own lowest interfaces, so these include any change in their bonding or registry, which a real electrode may not follow. The effective screening length is ε₀ times the barrier's change over the displacement field's, and is negative where that bonding outweighs the imperfect screening.", "either_electrode": {"electron_barrier_with_the_polarisation_pointing_away_less_towards_it_eV": {"r²SCAN+rVV10": -0.96, "PBEsol": -0.92, "LDA": -0.9, "RPBE": -0.94, "TASK": -1.07, "the_methods_agree_in_sign": "yes", "PBEsol_on_a_finer_k-mesh": -0.92}, "r²SCAN+rVV10_effective_screening_length_A": -0.065}}, "polarised_upwards": {"outcome": "It stays polar, with 116% of the bulk's polarisation across its middle.", "between_the_outermost_cation_planes_A": 17.5, "barriers_at_the_bottom_and_top_eV": {"HSE06's edges on r²SCAN+rVV10's line-up": {"for_electrons": [1.87, 2.83], "for_holes": [3.92, 2.96]}, "r²SCAN+rVV10": {"for_electrons": [1.44, 2.4], "for_holes": [3.18, 2.22]}, "PBEsol": {"for_electrons": [1.2, 2.12], "for_holes": [2.87, 1.94]}, "LDA": {"for_electrons": [1.14, 2.04], "for_holes": [2.87, 1.97]}, "RPBE": {"for_electrons": [1.26, 2.2], "for_holes": [2.91, 1.97]}, "TASK": {"for_electrons": [1.76, 2.83], "for_holes": [3.6, 2.53]}, "PBEsol_on_a_finer_k-mesh": {"for_electrons": [1.2, 2.12], "for_holes": [2.86, 1.94]}}, "upward_field_in_the_film_MV_per_cm": {"r²SCAN+rVV10": 5.5, "PBEsol": 5.3, "LDA": 5.2, "RPBE": 5.4, "TASK": 6.1}, "r²SCAN+rVV10_in_the_middle": {"upward_polarisation_of_its_structure_at_no_field_uC_per_cm2": 63.2, "upward_displacement_field_uC_per_cm2": 65.8, "strain_across_the_film_percent": -0.4}, "r²SCAN+rVV10_cation_planes_from_the_bottom": {"height_A": [0.0, 2.51, 5.04, 7.56, 10.08, 12.6, 15.09, 17.5], "cations'_offset_above_their_layer's_anions_A": [null, 0.32, 0.33, 0.33, 0.33, 0.34, 0.35, null], "that_offset_in_the_bulk_A": [0.29, 0.29, 0.29, 0.29, 0.29, 0.29, 0.29, 0.29], "states_at_the_Fermi_level_per_eV_and_cation": [0.059, 0.0023, 0.00016, 1.4e-05, 3.2e-05, 0.00039, 0.0087, 0.11], "cations'_mean_Bader_charge_e": [2.55, 2.67, 2.67, 2.67, 2.67, 2.67, 2.67, 2.4]}, "r²SCAN+rVV10_interfaces": {"bottom": {"outermost_cations_to_the_electrode's_first_plane_A": 2.72, "that_plane's_buckling_A": 0.32, "outermost_non-metals'_heights_beyond_those_cations_A": {"O": [1.19, 1.22, 1.23, 1.74]}, "contacts_from_the_film_to_the_electrode": [{"pair": "O–Si", "per_nm2": 7.6, "shortest_and_mean_A": [1.66, 1.69]}, {"pair": "O–Mo", "per_nm2": 1.9, "shortest_and_mean_A": [2.37, 2.37]}, {"pair": "Zr–Si", "per_nm2": 3.8, "shortest_and_mean_A": [2.76, 3.06]}, {"pair": "Hf–Si", "per_nm2": 5.7, "shortest_and_mean_A": [2.87, 3.17]}], "Bader_charge_of_the_electrode's_nearer_half_e_per_nm2": 4.67, "outermost_non-metals'_mean_Bader_charges_e": {"O": -1.5}, "search": "PET-MAD relaxed 192 structures, and DFT tried 4. In J/m² over the chosen one they had 0.02, 0.05, 0.17, 0.00 in r²SCAN+rVV10, roughly, and -0.11, -0.07, -0.00, 0.00 on PET-MAD."}, "top": {"outermost_cations_to_the_electrode's_first_plane_A": 2.31, "that_plane's_buckling_A": 0.07, "outermost_non-metals'_heights_beyond_those_cations_A": {"O": [-0.17, 0.14, 0.59, 0.63]}, "contacts_from_the_film_to_the_electrode": [{"pair": "O–Si", "per_nm2": 3.8, "shortest_and_mean_A": [1.71, 1.71]}, {"pair": "Zr–Si", "per_nm2": 9.5, "shortest_and_mean_A": [2.67, 2.97]}, {"pair": "Hf–Si", "per_nm2": 7.6, "shortest_and_mean_A": [2.72, 2.91]}, {"pair": "Zr–Mo", "per_nm2": 1.9, "shortest_and_mean_A": [3.4, 3.4]}, {"pair": "Hf–Mo", "per_nm2": 3.8, "shortest_and_mean_A": [3.74, 3.83]}], "the_film_is_reconstructed_here": "Its atoms under the outermost cations lie up to 0.6 Å from the bulk's sites.", "Bader_charge_of_the_electrode's_nearer_half_e_per_nm2": -0.24, "outermost_non-metals'_mean_Bader_charges_e": {"O": -1.41}, "search": "PET-MAD relaxed 192 structures, and DFT tried 4. In J/m² over the chosen one they had 0.00, 0.01, 0.24, 0.19 in r²SCAN+rVV10, roughly, and 0.00, 0.11, 0.13, 0.17 on PET-MAD."}}, "r²SCAN+rVV10_structure": {"formula": "O64Zr16Hf16Si30Mo15", "cell_A": [[5.247, 5.035, 0.0], [-5.244, 5.035, 0.0], [1.094, 2.675, 32.845]], "only_these_atoms_are_printed": "those from 0.7 Å inside the outermost cations' planes to 3.7 Å outside", "atoms_x_y_z_A": "Si 1.00 4.15 -2.87; Si -0.97 8.16 -2.82; Si -0.19 0.98 -2.70; Si 1.88 7.10 -2.69; Si -2.26 5.08 -2.55; O -2.87 6.46 -1.74; O -1.69 4.16 -1.23; O 1.14 3.95 -1.22; O -1.16 8.48 -1.19; Zr 2.51 7.62 -0.05; Zr 2.48 2.60 -0.03; Hf 5.04 5.01 -0.01; Hf -0.15 4.91 0.09; O 0.75 6.65 0.59; O 3.37 5.94 0.62; Zr -2.58 5.22 17.29; O -0.57 5.64 17.33; Hf 0.23 7.41 17.47; Hf 0.15 2.61 17.52; O -3.08 7.10 17.64; Zr 2.86 4.57 17.71; O -0.40 0.64 18.09; O 2.08 6.57 18.12; Si -1.13 7.92 19.78; Si -0.20 0.58 19.79; Si 2.17 6.80 19.81; Si 0.99 3.91 19.81; Si -2.05 4.63 19.84; Mo -1.04 2.71 21.07; Mo 0.99 8.78 21.07; Mo -3.17 6.76 21.08; Mo 3.08 4.77 21.10; Mo -0.03 5.82 21.13"}}, "run_times": ["r²SCAN+rVV10 relaxation of the film's bulk crystal in VASP (12 atoms): 974 s on 32 vCPUs (AMD EPYC).", "r²SCAN+rVV10, PBEsol, LDA, RPBE, TASK band edges of the film's bulk crystal in VASP (12 atoms): 110 s on 32 vCPUs (AMD EPYC).", "HSE06 band edges of the film's bulk crystal in VASP (12 atoms): 2,856 s on 32 vCPUs (AMD EPYC).", "r²SCAN+rVV10 Berry phases and PBEsol optical permittivity of the film's bulk crystal in VASP (12 atoms): 1,084 s on 32 vCPUs (AMD EPYC).", "r²SCAN+rVV10 relaxation of an electrode's bulk crystal in VASP (6 atoms): 698 s on 16 vCPUs (AMD EPYC).", "search for an interface's structure with the learned potential PET-MAD, 2 runs (93 atoms): 440 to 482 s each on 32 vCPUs (AMD EPYC).", "first relaxation of a capacitor with the learned potential PET-MAD, 8 runs (117 to 141 atoms): 17 to 98 s each on 8 vCPUs (AMD EPYC, Intel Xeon).", "r²SCAN+rVV10 relaxation of a capacitor in VASP, with steps from PET-MAD, 8 runs (117 to 141 atoms): 1,327 to 2,985 s each on 32 vCPUs (AMD EPYC, Intel Xeon).", "r²SCAN+rVV10 single point of a capacitor in VASP, with Bader charges by critic2 (141 atoms): 821 s on 32 vCPUs (Intel Xeon).", "PBEsol, LDA, RPBE single points of a capacitor in VASP (141 atoms): 1,742 s on 32 vCPUs (AMD EPYC).", "PBEsol single point of a capacitor in VASP (141 atoms): 976 s on 32 vCPUs (AMD EPYC).", "r²SCAN+rVV10 single point of a capacitor with spin in VASP (141 atoms): 3,448 s on 32 vCPUs (AMD EPYC).", "TASK single point of a capacitor in VASP (141 atoms): 970 s on 32 vCPUs (AMD EPYC).", "r²SCAN+rVV10 band edges and Berry phase of a crystal that repeats the film's middle in VASP (12 atoms): 82 s on 32 vCPUs (AMD EPYC)."]}